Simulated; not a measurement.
{"series": "A molecule parts over two of the surface's atoms (the etchant: HX; the proton's relay: none; the surface: GaN(10-10), with one OH on each top Ga and one H on each top N; the earlier steps: 1 × HX on one N; the atoms to which its halves are drawn: Ga and NH₂)", "what_changes": "the halogen X", "about": "These values are gathered from the members' own records, and the series may have further members that aren't given here. A pair of members is compared in the methods that have both. The methods disagree on it if two put it in opposite orders, each by more than any stated margin, and it's otherwise too close to tell if one is within that margin. Signs are counted likewise. A percentage is null where the mean size is within the margin. Agreement between methods doesn't show that they're right.", "quantities": [{"quantity": "the adsorption energy, in eV", "methods_and_checks": ["Plane-wave PAW DFT on slabs in VASP 6.6.1, with no zero-point terms. A learned potential proposed the structures, r²SCAN+rVV10 converged them, and any other method is a single point on those. This sort of step hasn't been checked against measurements. Where 17 saddles from the same search were set against experiments, mostly for small molecules on silicon and metals, r²SCAN+rVV10's energy from the gas was off by 0.38 eV on average (70% of their mean size), and too low in 16. These checks, and any counts of repeated searches, are from calculations in our DFT code, another code. The quickest 26 of 28 steps that were searched afresh in both codes had the same sort of outcome, though in one a search found only a part of the path. Their r²SCAN+rVV10 barriers and other energies differed by a mean 0.018 eV (under 2%), and by at most 0.05 eV but for two reaction energies (0.13 and 0.28 eV), whose searches probably found different products. The other 2 weren't compared. RPBE has no dispersion term, so can put a state that dispersion binds, as it does a large adsorbed molecule, far too high. The methods' agreement is therefore also counted without it."], "agreement": {"margin": 0.03, "all methods but RPBE": {"on_each_pair's_order": {"agree": 1, "disagree": 0}}, "all methods": {"on_each_pair's_order": {"agree": 1, "disagree": 0}}, "HSE06-D3(BJ) against r²SCAN+rVV10": {"on_each_pair's_order": {"agree": 1, "disagree": 0}, "mean_difference": 0.045, "mean_absolute_difference_as_percent_of_the_mean_size": 8.3}, "rev-vdW-DF2 against r²SCAN+rVV10": {"on_each_pair's_order": {"agree": 1, "disagree": 0}, "mean_difference": 0.065, "mean_absolute_difference_as_percent_of_the_mean_size": 12.0}, "RPBE against r²SCAN+rVV10": {"on_each_pair's_order": {"agree": 1, "disagree": 0}, "mean_difference": 0.465, "mean_absolute_difference_as_percent_of_the_mean_size": 86.1}}}, {"quantity": "the reaction energy, in eV"}]}